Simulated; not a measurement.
{"property": "hyperfine couplings of a paramagnetic defect, as ESR and ENDOR would see them", "host": "rock-salt MgO", "formula": "MgO", "defect": "Sc on a site of Mg next to Sc on a site of Mg", "symbol": "Sc_Mg–Sc_Mg", "charge": 0, "spin_S": "1", "method": "Every coupling is calculated by DFT, and not measured, in the plane-wave PAW program VASP 6.6.1 (a patched build), with the tensors as in Szász, Hornos, Marsman and Gali (Phys. Rev. B 88, 075202). Each is under its method's name: the screened hybrid HSE06; DD-PBE0, an unscreened hybrid with a share of 1/ε∞ = 0.333 of exact exchange (with ε∞ from r²SCAN in our DFT code); the meta-GGA r²SCAN; or the GGA PBEsol. With less exact exchange a trapped carrier tends to spread further. The cell has 160 sites, on r²SCAN's lattice from our DFT code, with the Γ point alone, a cutoff of 405 eV and the PAW files Mg_pv, O and Sc_sv. The starting structure and the spin came from an earlier search over sites, shapes and spins, in r²SCAN and HSE06 in our DFT code. HSE06 relaxed it at that spin, aiming at forces under 0.05 eV/Å. Each method was then made self-consistent at that one structure and spin, from HSE06's orbitals. The contact term includes VASP's perturbative term for the core's polarisation at O and Sc, which VASP finds with a GGA's potential in every method. It leaves out the frozen core's polarisation at Mg. No zero-field splitting is given, since this method can't give one for spins on heavier atoms or on separate anions. The calculation is scalar-relativistic, with no spin–orbit coupling, and so has no g shift and no orbital term. It has no vibrations either. Nuclear spins, moments and abundances are from EasySpin's table, after Stone (IAEA INDC(NDS)-0658 and 0650).", "lab_check": "Couplings of a host's own d metal, or of a guest like it, with spin in its d shell are hardly checked, and may be as poor as those of other transition metals. For transition-metal guests' own nuclei, the method missed its check against 28 measured couplings: HSE06's median error in a coupling's size was 39%, with 8 within 30%. DD-PBE0's was 39%, r²SCAN's 51% and PBEsol's 48%. Even the 16 d³ and d⁵ ions of V to Fe, which have little orbital moment, were all too small in size in HSE06, by 30 to 57%. The 5 d⁷ and d⁸ ions of Co, Ni and Cu, whose orbital term is left out, were all too large, by 15 to 216%. For nuclei other than transition-metal guests' own, the method passed its check against 73 measured couplings of 45 centres: HSE06's median error in a coupling's size was 7%, with 65 within 30%. DD-PBE0's was 7%, r²SCAN's 10% and PBEsol's 19%. HSE06's median error in 16 measured quadrupole couplings' sizes was 8%, and 58 of 71 centres had the point group of their source's model. Signs weren't checked, and many of the measured values were read from abstracts or from others' tables. Another 8 measured centres have no finished calculation.", "known_error": "In tests in HSE06 on a few centres, the largest coupling of the atom with the most spin changed by up to 7% in a cell twice as large (5 centres, in SiC, AlN, Si₃N₄ and HfO₂), by up to 3% with a higher cutoff and finer grids (9 centres), and by under 1% when relaxed further (10). In the first two of those tests, weaker couplings changed by up to 11% and 6%. All of those were at the Γ point. For five more centres in smaller cells of InGaZnO₄, In₂O₃ and ZnO, three of them at a mean-value point, the higher cutoff and finer grids changed none by over 4%. In narrower gaps the spin reaches further, and the errors are larger: for Se⁺ in Si, in PBEsol, 512 sites on a mesh changed the nearest Si's coupling by about 20%, and a weaker one by over a factor of two. Each PAW file was tested on a few small radicals or free ions, against all-electron X2C in PySCF in the same functional, with the coupling's operator by our own code. Each isotope below has VASP's error in a for the worst test with s-like spin, and for the worst with pure p or d spin, whose a comes from polarisation alone, where there was such a test. Those errors are percentages of the all-electron HSE06 value, and a positive one lies on the side away from zero. With p or d spin, much of r²SCAN's and PBEsol's difference from HSE06 in a is this error in the core's treatment, so b and the atoms' spins compare the functionals more fairly. The field gradients weren't tested in that way. Quadrupole couplings of B, Zn, Ga, Ge and In may be somewhat off. Searching 61 defects again, with three times the random moves, found a lower state at 7 of their 183 stable charges (4%).", "definitions": "Couplings are for H = S·A·I, with the state's whole spin S, and include the sign of the isotope's magnetic moment. The isotropic part a is the contact term. The axial part b is half of the dipolar principal value of largest size, so an axial tensor has a + 2b along its axis and a − b across it. At g = 2, 28.0 MHz splits a line by 1 mT. Vzz is the electric field gradient's principal value of largest size, and η is |Vxx − Vyy|/|Vzz|. In the methods other than HSE06, b and Vzz are from the principal values whose axes lie nearest to HSE06's. An atom's spin is the net spin, in electrons, of all the space that is nearer to it than to any other atom, so a vacancy's is shared among its neighbours. The parts by angular momentum are those within its PAW sphere, which misses much of a diffuse orbital and can take in some of a neighbour's. Places are in Å from the defect's middle. They and the axes are in the Cartesian frame of the primitive cell below. A small v is a vacancy.", "notes": ["Spin lies in the d shell of Sc. Except in high-spin d⁵ and octahedral d³, the missing orbital term can change its couplings by up to a factor of three, or even their sign."], "structure_in_HSE06": {"in_words": "One Sc lies on a 6-fold site of Mg, with 6 O at 2.17 to 2.25 Å and 1 Sc at 2.67 Å. One Sc lies on a 6-fold site of Mg, with 6 O at 2.17 to 2.25 Å and 1 Sc at 2.67 Å. Those two atoms are 2.67 Å apart.", "atoms_as_element_x_y_z_spin": ["Sc -0.94 -0.94 0.00 0.75", "Sc 0.94 0.94 0.00 0.75", "O -1.21 1.21 0.00 0.08", "O 1.21 -1.21 0.00 0.08", "O -1.06 -1.06 -2.17 0.03", "O 1.06 1.06 2.17 0.03", "O 1.06 1.06 -2.17 0.03", "O -1.06 -1.06 2.17 0.03", "O 3.19 1.03 0.00 0.02", "O -3.19 -1.03 0.00 0.02", "O 1.03 3.19 0.00 0.02", "O -1.03 -3.19 0.00 0.02"]}, "spin_on_all_atoms_by_element": {"HSE06": {"Mg": 0.13, "O": 0.37, "Sc": 1.5}, "DD-PBE0": {"Mg": 0.13, "O": 0.37, "Sc": 1.5}, "r²SCAN": {"Mg": 0.12, "O": 0.38, "Sc": 1.5}, "PBEsol": {"Mg": 0.17, "O": 0.39, "Sc": 1.44}}, "isotopes": {"⁴⁵Sc": {"I": "7/2", "γ/2π_MHz/T": 10.359, "Q_barn": -0.22, "natural_abundance_percent": 100.0, "tests_on_radicals": {"with pure d spin": {"all_electron_a_in_HSE06_MHz": -230, "VASP's_error_percent": {"HSE06": 3, "r²SCAN": -24, "PBEsol": 4}}, "with s-like spin": {"all_electron_a_in_HSE06_MHz": 1569, "VASP's_error_percent": {"HSE06": -4, "r²SCAN": 1, "PBEsol": -4}}, "VASP's_error_in_b_in_HSE06_percent": 13}}, "¹⁷O": {"I": "5/2", "γ/2π_MHz/T": -5.774, "Q_barn": -0.0256, "natural_abundance_percent": 0.038, "tests_on_radicals": {"with s-like spin": {"all_electron_a_in_HSE06_MHz": -275, "VASP's_error_percent": {"HSE06": 3, "r²SCAN": 15, "PBEsol": 6}}, "with pure p spin": {"all_electron_a_in_HSE06_MHz": -58.8, "VASP's_error_percent": {"HSE06": 5, "r²SCAN": 69, "PBEsol": 19}}, "VASP's_error_in_b_in_HSE06_percent": 2}}, "²⁵Mg": {"I": "5/2", "γ/2π_MHz/T": -2.608, "Q_barn": 0.199, "natural_abundance_percent": 10.0, "tests_on_radicals": {"with s-like spin": {"all_electron_a_in_HSE06_MHz": -177, "VASP's_error_percent": {"HSE06": 0, "r²SCAN": -6, "PBEsol": 0}}, "VASP's_error_in_b_in_HSE06_percent": 1}}}, "about_the_shells": "No symmetry was imposed on the runs. The approximate point group has those of the crystal's operations that keep the nearby atoms within 0.07 Å (0.2 Å in a flexible network, if its bonds match), and the main spins and their couplings within 15%, in HSE06 or on a mesh if one was run. Spins and tensors are averaged over it, since the supercell and its k-point often have less symmetry than the defect. Where they split like nuclei by more than that, the group found is too low. A shell is the nuclei of one element that lie about as far from the defect's middle and whose principal values match within about 5% of the largest, by symmetry or by chance. Its values are their mean, and its place, neighbours and axis are those of one of them. Only the defect's own atoms, those with the most spin and the most strongly coupled are given, and none that lies nearly as close to the defect's image in the next cell. The values are for one frozen structure, whose spin can be gathered on fewer atoms than ESR finds. A real centre that hops or tunnels between like distortions shows their average, and one on another of the host's sites may differ.", "approximate_point_group": "D2h", "shells": [{"nucleus": "⁴⁵Sc", "count": 2, "role": "the defect's own and the one with the most spin in HSE06", "place_Å": "-0.94 -0.94 0.00", "neighbours": "6 O at 2.17 to 2.25 Å", "spin_on_each_atom": {"HSE06": 0.749, "DD-PBE0": 0.749, "r²SCAN": 0.752, "PBEsol": 0.717}, "spin_in_its_sphere_in_HSE06": {"s": 0.015, "p": 0.023, "d": 0.71}, "core's_part_of_a_in_HSE06_MHz": -62.1, "axial_b_MHz": {"HSE06": 12.0, "DD-PBE0": 11.8, "r²SCAN": 11.9, "PBEsol": 12.1}, "principal_values_in_HSE06_MHz": [-21.7, -19.9, 15.2], "axis_of_b_in_HSE06": "0.71 0.71 0.00", "quadrupole_coupling_eQVzz/h_MHz": {"HSE06": 4.87, "DD-PBE0": 4.74, "r²SCAN": 4.55, "PBEsol": 4.97}, "η_in_HSE06": 0.96}, {"nucleus": "¹⁷O", "count": 2, "place_Å": "-1.21 1.21 0.00", "from_the_nearest_atom_with_the_most_spin_Å": 2.17, "neighbours": "4 Mg at 2.00 to 2.15 Å and 2 Sc at 2.17 Å", "spin_on_each_atom": {"HSE06": 0.077, "DD-PBE0": 0.079, "r²SCAN": 0.077, "PBEsol": 0.074}, "spin_in_its_sphere_in_HSE06": {"s": -0.001, "p": 0.011}, "isotropic_a_MHz": {"HSE06": 1.78, "DD-PBE0": 1.57, "r²SCAN": -2.45, "PBEsol": 1.83}, "core's_part_of_a_in_HSE06_MHz": 1.29, "axial_b_MHz": {"HSE06": 2.06, "DD-PBE0": 2.15, "r²SCAN": 2.11, "PBEsol": 1.67}, "principal_values_in_HSE06_MHz": [5.9, -2.24, 1.68], "quadrupole_coupling_eQVzz/h_MHz": {"HSE06": 0.89, "DD-PBE0": 0.92, "r²SCAN": 0.92, "PBEsol": 0.77}, "η_in_HSE06": 0.62}, {"nucleus": "¹⁷O", "count": 4, "place_Å": "1.06 1.06 -2.17", "from_the_nearest_atom_with_the_most_spin_Å": 2.17, "neighbours": "5 Mg at 2.06 to 2.13 Å and 1 Sc at 2.17 Å", "spin_on_each_atom": {"HSE06": 0.031, "DD-PBE0": 0.032, "r²SCAN": 0.032, "PBEsol": 0.031}, "spin_in_its_sphere_in_HSE06": {"s": 0.001, "p": 0.006}, "isotropic_a_MHz": {"HSE06": -2.73, "DD-PBE0": -2.88, "r²SCAN": -4.63, "PBEsol": -3.59}, "core's_part_of_a_in_HSE06_MHz": 0.62, "axial_b_MHz": {"HSE06": -1.49, "DD-PBE0": -1.51, "r²SCAN": -1.55, "PBEsol": -1.45}, "principal_values_in_HSE06_MHz": [-5.7, -1.36, -1.12], "axis_of_b_in_HSE06": "0.70 0.70 -0.12", "quadrupole_coupling_eQVzz/h_MHz": {"HSE06": -0.66, "DD-PBE0": -0.66, "r²SCAN": -0.68, "PBEsol": -0.64}, "η_in_HSE06": 0.65}, {"nucleus": "¹⁷O", "count": 2, "place_Å": "3.19 -3.19 0.00", "from_the_nearest_atom_with_the_most_spin_Å": 4.7, "neighbours": "6 Mg at 2.08 to 2.11 Å", "spin_on_each_atom": {"HSE06": 0.001, "DD-PBE0": 0.001, "r²SCAN": 0.001, "PBEsol": 0.002}, "isotropic_a_MHz": {"HSE06": -1.01, "DD-PBE0": -0.91, "r²SCAN": -1.24, "PBEsol": -2.77}, "core's_part_of_a_in_HSE06_MHz": 0.02, "axial_b_MHz": {"HSE06": -0.13, "DD-PBE0": -0.14, "r²SCAN": -0.14, "PBEsol": -0.12}, "principal_values_in_HSE06_MHz": [-1.28, -0.89, -0.88], "axis_of_b_in_HSE06": "0.71 -0.71 0.00", "quadrupole_coupling_eQVzz/h_MHz": {"HSE06": 0.57, "DD-PBE0": 0.58, "r²SCAN": 0.58, "PBEsol": 0.53}, "η_in_HSE06": 0.1}, {"nucleus": "¹⁷O", "count": 4, "place_Å": "3.19 1.03 0.00", "from_the_nearest_atom_with_the_most_spin_Å": 2.25, "neighbours": "5 Mg at 2.07 to 2.12 Å and 1 Sc at 2.25 Å", "spin_on_each_atom": {"HSE06": 0.018, "DD-PBE0": 0.018, "r²SCAN": 0.018, "PBEsol": 0.02}, "spin_in_its_sphere_in_HSE06": {"p": 0.004}, "isotropic_a_MHz": {"HSE06": 0.2, "DD-PBE0": 0.19, "r²SCAN": -0.96, "PBEsol": -0.64}, "core's_part_of_a_in_HSE06_MHz": 0.39, "axial_b_MHz": {"HSE06": -0.55, "DD-PBE0": -0.53, "r²SCAN": -0.54, "PBEsol": -0.6}, "principal_values_in_HSE06_MHz": [0.97, -0.89, 0.53], "axis_of_b_in_HSE06": "-0.16 0.99 0.00", "quadrupole_coupling_eQVzz/h_MHz": {"HSE06": 0.26, "DD-PBE0": 0.27, "r²SCAN": 0.29, "PBEsol": 0.21}, "η_in_HSE06": 0.99}, {"nucleus": "¹⁷O", "count": 4, "place_Å": "1.05 -1.06 4.22", "from_the_nearest_atom_with_the_most_spin_Å": 4.67, "neighbours": "6 Mg at 2.08 to 2.11 Å", "spin_on_each_atom": {"HSE06": 0.001, "DD-PBE0": 0.001, "r²SCAN": 0.001, "PBEsol": 0.001}, "isotropic_a_MHz": {"HSE06": -0.42, "DD-PBE0": -0.37, "r²SCAN": -0.53, "PBEsol": -1.44}, "core's_part_of_a_in_HSE06_MHz": 0.01, "axial_b_MHz": {"HSE06": -0.12, "DD-PBE0": -0.12, "r²SCAN": -0.12, "PBEsol": -0.12}, "principal_values_in_HSE06_MHz": [-0.65, -0.31, -0.3], "axis_of_b_in_HSE06": "0.32 -0.32 0.89", "quadrupole_coupling_eQVzz/h_MHz": {"HSE06": 0.16, "DD-PBE0": 0.16, "r²SCAN": 0.16, "PBEsol": 0.15}, "η_in_HSE06": 0.26}, {"nucleus": "²⁵Mg", "count": 4, "place_Å": "-1.07 1.08 -2.14", "from_the_nearest_atom_with_the_most_spin_Å": 2.95, "neighbours": "6 O at 2.08 to 2.15 Å", "spin_on_each_atom": {"HSE06": 0.022, "DD-PBE0": 0.022, "r²SCAN": 0.02, "PBEsol": 0.022}, "spin_in_its_sphere_in_HSE06": {"p": 0.001, "d": 0.002}, "isotropic_a_MHz": {"HSE06": -0.09, "DD-PBE0": -0.06, "r²SCAN": 0.01, "PBEsol": -0.71}, "axial_b_MHz": {"HSE06": -0.24, "DD-PBE0": -0.24, "r²SCAN": -0.23, "PBEsol": -0.22}, "principal_values_in_HSE06_MHz": [-0.57, 0.18, 0.12], "axis_of_b_in_HSE06": "0.48 -0.48 0.73", "quadrupole_coupling_eQVzz/h_MHz": {"HSE06": -1.11, "DD-PBE0": -1.12, "r²SCAN": -1.09, "PBEsol": -1.03}, "η_in_HSE06": 0.33}, {"nucleus": "¹⁷O", "count": 4, "place_Å": "-5.27 1.06 0.00", "from_the_nearest_atom_with_the_most_spin_Å": 4.77, "neighbours": "6 Mg at 2.06 to 2.11 Å", "spin_on_each_atom": {"HSE06": 0.0, "DD-PBE0": 0.0, "r²SCAN": 0.0, "PBEsol": 0.001}, "isotropic_a_MHz": {"HSE06": -0.39, "DD-PBE0": -0.31, "r²SCAN": -0.52, "PBEsol": -1.82}, "core's_part_of_a_in_HSE06_MHz": 0.0, "axial_b_MHz": {"HSE06": -0.07, "DD-PBE0": -0.07, "r²SCAN": -0.07, "PBEsol": -0.07}, "principal_values_in_HSE06_MHz": [-0.53, -0.32, -0.31], "axis_of_b_in_HSE06": "0.93 -0.36 0.00", "quadrupole_coupling_eQVzz/h_MHz": {"HSE06": 0.15, "DD-PBE0": 0.15, "r²SCAN": 0.15, "PBEsol": 0.14}, "η_in_HSE06": 0.16}], "agreement_between_methods": {"about": "Each is against HSE06. The overlap is 1 − Σ|s − s′|/Σ(|s| + |s′|) over all atoms, and is 1 where their spins are the same. The counts and the mean are over the shells above that have a principal value of 5 MHz or more in HSE06, and the mean is of the changes' sizes, in the principal value whose axis lies nearest to that of HSE06's largest.", "DD-PBE0": {"overlap_of_the_atoms'_spins": 1.0, "shells_with_the_same_sign_of_a": "3 of 3", "same_strongest_shell": true, "mean_change_in_the_largest_principal_value_percent": 3}, "r²SCAN": {"overlap_of_the_atoms'_spins": 0.99, "shells_with_the_same_sign_of_a": "1 of 3", "same_strongest_shell": true, "mean_change_in_the_largest_principal_value_percent": 73}, "PBEsol": {"overlap_of_the_atoms'_spins": 0.96, "shells_with_the_same_sign_of_a": "2 of 3", "same_strongest_shell": true, "mean_change_in_the_largest_principal_value_percent": 23}}, "host_crystal": {"space_group": "Fm-3m", "primitive_cell_Å": ["2.1019 -2.1019 0.0000", "-2.1019 0.0000 -2.1019", "2.1019 2.1019 0.0000"], "supercell_matrix": [[1, 4, 5], [-1, -2, 3], [3, -2, -1]], "nearest_image_Å": 12.6}, "run_times": ["a rough start in PBEsol or PBEsol+U, an HSE06 relaxation, and the couplings in HSE06 and then in the three other methods, in VASP (160 atoms): 3,895 s on 16 vCPUs (AMD EPYC)."]}